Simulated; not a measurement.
{"formula": "Fr2LiGdAt6", "space_group": "Fm-3m", "property": "electric field gradients and quadrupole couplings", "method": {"name": "r²SCAN+rVV10", "program": "dft", "known_error": "In our tests on 74 crystals, none a known magnet or with a U, 83 quadrupole couplings lay typically 10% from the measured ones, but small ones can be far off, and in four salts with nearly degenerate d orbitals Fe's Mössbauer splittings were mostly 1.6 to 3 times too large."}, "notes": ["The gradients are for atoms at rest. Vzz is the tensor's principal value of largest size.", "Spin–orbit coupling is left out, which can move the gradients at and beside Gd and At. In our tests it moved some heavy elements' by next to nothing, and Bi's in Bi₂Se₃ by over half.", "We haven't compared a gradient at At with measurement, so the known error doesn't cover it.", "The gradients are those of the magnetic state, whose order, uneven filling of the orbitals or slight distortion can give a site a gradient or an asymmetry that the structure's symmetry forbids. Where it makes a site's atoms differ, the largest is given.", "The remaining notes are on the crystal's structure and ground state.", "Nearly all the compounds of At and Fr from which the hull is built are copies of like elements' compounds, so a missing competing phase is likelier than usual.", "Spin–orbit coupling, left out unless a result names it, is strong in At. In our r²SCAN tests it raised four astatides' formation energies by 0.2 eV per At atom, lowered KAtF₄'s by as much, and narrowed the astatides' gaps by up to 0.9 eV.", "The gap in r²SCAN+rVV10 is typically 20 to 30% too narrow, by our tests.", "With spin–orbit coupling a gap in r²SCAN+rVV10 is usually too narrow, so it needn't be nearer the real one than the gap without.", "r²SCAN+rVV10 can choose the wrong magnetic order, or give one to a crystal that really has none."], "caution": "The crystal's structure or ground state is in some doubt; see the notes after the results.", "values": {"sites": {"Fr": {"Vzz_1e21_V_per_m2": 0.0}, "Li": {"Vzz_1e21_V_per_m2": 0.0}, "Gd": {"Vzz_1e21_V_per_m2": 0.0}, "At": {"Vzz_1e21_V_per_m2": 33.9, "asymmetry": 0.0, "Vzz_axis": "along ⟨100⟩ (along its bonds to Gd and Li)"}}}, "structure": {"cell": {"a": 12.26}, "sites": [["Fr", "8c", 0.25, 0.25, 0.25], ["Li", "4a", 0, 0, 0], ["Gd", "4b", 0.5, 0.5, 0.5], ["At", "24e", 0.2462, 0, 0]], "relaxed_in": "r²SCAN+rVV10", "starting_structure": "a guess, made by putting other elements into another crystal's structure, with its cell estimated from like compounds, by learned potentials and a fit to DFT's volumes"}, "ground_state": {"method": "r²SCAN+rVV10", "program": "dft", "energy_above_hull_meV_per_atom": 5, "magnetic_order": "antiferromagnetic", "kind_of_order_is_decided_in_this_method": false}, "notes_on_the_results": {"notes": ["Among the atoms of At, Vzz lies along 3 different directions.", "By Löwdin's projections, At's p orbital along the axis of Vzz holds 1.74 electrons, and the two across it 1.88 each on average. These counts move charge from anions to cations, so they compare only between sites with like neighbours, and to about 0.03 electron. In our tests an imbalance of under 0.2 electron followed the gradient poorly.", "The remaining notes are on the crystal's structure and ground state.", "The magnetic order is undecided, since the lowest states are too close to rank with confidence. The spins lie 8.7 Å or more apart and hardly couple, so they would be paramagnetic at all but the lowest temperatures.", "The ground state's band edges weren't searched for again with spin–orbit coupling, so its gap with that may be too wide."]}, "run_times": {"this_property": ["r²SCAN+rVV10 single point with electric field gradients (20 atoms, 64 k-points, spin-polarised): 94 s on 16 vCPUs (AMD EPYC).", "r²SCAN+rVV10 single point (20 atoms, 64 k-points, spin-polarised): 4.2 min on 16 vCPUs (Intel Xeon).", "Together these used 93 vCPU-minutes."]}}